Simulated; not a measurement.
{"material": "amorphous Al₂Ge₂O₇ on 4H-SiC", "family": "amorphous insulators on GaN and silicon carbide", "design": {"channel": "4H-SiC", "host": "Ge", "guest": "Al", "share": 0.5, "nitrogen": 0}, "what": "one periodic stack of amorphous Al₂Ge₂O₇ and 4H-SiC(0001), with two interfaces", "formula": "Al20C120Ge20H24O82Si120", "method": "Quenched from the melt with the learned potential PET-MAD, and partly relaxed in r²SCAN with the channel's inner planes held. The barriers use this stack's line-up, HSE06 edges for the channel, and dielectric-dependent PBE0 edges for the vibrating glass. The channel is two mirrored halves, whose backs are capped with hydrogen and face each other across a gap.", "check_against_measurements": {"summary": "Barriers for holes were compared with 18 photoemission values from three groups, mostly of simple oxides on GaN. A change of insulator within one group's values was 0.63 eV off, against 1.03 eV for predicting no change, but among the metal oxides alone it was hardly better than predicting no change. Barriers for electrons failed the same check (1.6 eV off, no better than no change), and oxynitrides, the interface's own dipole and the other properties are unchecked.", "properties": {"barrier for holes": {"bar": "missed, with an error in a change of 0.63 eV, where 0.5 was allowed and predicting no change gives 1.03", "least_change_taken_as_resolved": "0.65 eV"}}, "failed": {"barrier for electrons": "an error in a change of 1.63 eV, against a bar of 0.50 and 1.60 for predicting no change"}}, "known_limit": "Against 12 measured cases on GaN and SiC, ten of this method's conduction edges were within about 0.8 eV, as often high as low. MgO's was about 3 eV too low, and that of an oxide of Al and Ti 1.5 eV too high. So a change in the barrier for electrons between insulators was no better than predicting none.", "caveats": ["By our own rule, a cell is partly crystallised if its cations' strongest Bragg peak is over half a perfect crystal's. Glassy ones have 0.15 to 0.4 of it, and some lie between.", "The hybrid's gaps of these glasses can miss those of real films by about 2 eV either way. Silica's is 9.9 eV against a measured 8.9 (Afanas'ev and Stesmans, 2000), and MgO's barriers on GaN are 2.3 eV for holes and 0.1 for electrons, against a measured 1.2 and 2.8 (Supardan and colleagues, 2019)."], "against_photoemission": "This very pair wasn't compared. In the check's Al₂O₃ on 4H-SiC, the insulator's conduction edge over the channel's valence edge is 0.82 eV below one group's measured value, and the barrier for holes is 0.71 eV above one group's measured value. In the check's Al₂Hf₂O₇ on 4H-SiC, the insulator's conduction edge over the channel's valence edge is 0.24 eV below one group's measured value, and the barrier for holes is 1.01 eV above one group's measured value. This design may miss by another amount.", "quench_ps": 13.8, "partly_crystallised": false, "strongest_bragg_peak_of_the_cations": 0.262, "barriers_ev": {"electrons": -0.193, "holes": 3.849}, "r2scan_gap_at_one_k_point_ev": 1.752, "largest_force_left_ev_angstrom": 0.106, "structure_from_learned_potential": {"lattice_angstrom": [[9.228, 5.328, 0.0], [-9.228, 5.328, 0.0], [0.0, 0.0, 46.832]], "sites_fractional": [["Si", 0.0044, 0.5028, 0.5853], ["Si", 0.1623, 0.8333, 0.5866], ["Si", 0.0015, 0.0004, 0.5842], ["Si", 0.1587, 0.3293, 0.5851], ["Si", 0.331, 0.6715, 0.5849], ["Si", 0.3339, 0.1781, 0.5846], ["Si", 0.5034, 0.5054, 0.5823], ["Si", 0.6638, 0.8339, 0.5842], ["Si", 0.5039, 0.0003, 0.5869], ["Si", 0.6639, 0.3334, 0.5859], ["Si", 0.8333, 0.672, 0.5852], ["Si", 0.8322, 0.1735, 0.5866], ["C", 0.1665, 0.6709, 0.5712], ["C", 0.3338, 0.0044, 0.5748], ["C", 0.1652, 0.1683, 0.5706], ["C", 0.3299, 0.5005, 0.5729], ["C", 0.4984, 0.8343, 0.571], ["C", 0.5014, 0.3371, 0.5708], ["C", 0.6686, 0.671, 0.5702], ["C", 0.8331, 0.004, 0.5732], ["C", 0.6653, 0.1678, 0.572], ["C", 0.8336, 0.5023, 0.5734], ["C", 0.9998, 0.834, 0.5711], ["C", 0.9977, 0.3346, 0.5712], ["Si", 0.1665, 0.6676, 0.5314], ["Si", 0.3334, 0.0006, 0.5326], ["Si", 0.1663, 0.1669, 0.531], ["Si", 0.3321, 0.5, 0.5317], ["Si", 0.4996, 0.8337, 0.5313], ["Si", 0.5004, 0.3335, 0.5309], ["Si", 0.6675, 0.6676, 0.5307], ["Si", 0.8332, 0.0012, 0.532], ["Si", 0.6665, 0.1666, 0.5318], ["Si", 0.8334, 0.5003, 0.5322], ["Si", 0.0001, 0.8331, 0.5313], ["Si", 0.9992, 0.3332, 0.5314], ["C", 0.1667, 0.5, 0.5181], ["C", 0.3333, 0.8333, 0.5181], ["C", 0.1667, 1.0, 0.5181], ["C", 0.3333, 0.3333, 0.5181], ["C", 0.5, 0.6667, 0.5181], ["C", 0.5, 0.1667, 0.5181], ["C", 0.6667, 0.5, 0.5181], ["C", 0.8333, 0.8333, 0.5181], ["C", 0.6667, 1.0, 0.5181], ["C", 0.8333, 0.3333, 0.5181], ["C", 0.0, 0.6667, 0.5181], ["C", 0.0, 0.1667, 0.5181], ["Si", 0.1667, 0.5, 0.4776], ["Si", 0.3333, 0.8333, 0.4776], ["Si", 0.1667, 1.0, 0.4776], ["Si", 0.3333, 0.3333, 0.4776], ["Si", 0.5, 0.6667, 0.4776], ["Si", 0.5, 0.1667, 0.4776], ["Si", 0.6667, 0.5, 0.4776], ["Si", 0.8333, 0.8333, 0.4776], ["Si", 0.6667, 1.0, 0.4776], ["Si", 0.8333, 0.3333, 0.4776], ["Si", 0.0, 0.6667, 0.4776], ["Si", 0.0, 0.1667, 0.4776], ["C", 0.1667, 0.6667, 0.4642], ["C", 0.3333, 0.0, 0.4642], ["C", 0.1667, 0.1667, 0.4642], ["C", 0.3333, 0.5, 0.4642], ["C", 0.5, 0.8333, 0.4642], ["C", 0.5, 0.3333, 0.4642], ["C", 0.6667, 0.6667, 0.4642], ["C", 0.8333, 0.0, 0.4642], ["C", 0.6667, 0.1667, 0.4642], ["C", 0.8333, 0.5, 0.4642], ["C", 0.0, 0.8333, 0.4642], ["C", 0.0, 0.3333, 0.4642], ["Si", 0.1667, 0.6667, 0.4239], ["Si", 0.3333, 0.0, 0.4239], ["Si", 0.1667, 0.1667, 0.4239], ["Si", 0.3333, 0.5, 0.4239], ["Si", 0.5, 0.8333, 0.4239], ["Si", 0.5, 0.3333, 0.4239], ["Si", 0.6667, 0.6667, 0.4239], ["Si", 0.8333, 0.0, 0.4239], ["Si", 0.6667, 0.1667, 0.4239], ["Si", 0.8333, 0.5, 0.4239], ["Si", 0.0, 0.8333, 0.4239], ["Si", 0.0, 0.3333, 0.4239], ["C", 1.0, 0.5, 0.4105], ["C", 0.1667, 0.8333, 0.4105], ["C", 0.0, 0.0, 0.4105], ["C", 0.1667, 0.3333, 0.4105], ["C", 0.3333, 0.6667, 0.4105], ["C", 0.3333, 0.1667, 0.4105], ["C", 0.5, 0.5, 0.4105], ["C", 0.6667, 0.8333, 0.4105], ["C", 0.5, 1.0, 0.4105], ["C", 0.6667, 0.3333, 0.4105], ["C", 0.8333, 0.6667, 0.4105], ["C", 0.8333, 0.1667, 0.4105], ["Si", 1.0, 0.5, 0.3701], ["Si", 0.1667, 0.8333, 0.3701], ["Si", 0.0, 0.0, 0.3701], ["Si", 0.1667, 0.3333, 0.3701], ["Si", 0.3333, 0.6667, 0.3701], ["Si", 0.3333, 0.1667, 0.3701], ["Si", 0.5, 0.5, 0.3701], ["Si", 0.6667, 0.8333, 0.3701], ["Si", 0.5, 1.0, 0.3701], ["Si", 0.6667, 0.3333, 0.3701], ["Si", 0.8333, 0.6667, 0.3701], ["Si", 0.8333, 0.1667, 0.3701], ["C", 0.1667, 0.6667, 0.3566], ["C", 0.3333, 0.0, 0.3566], ["C", 0.1667, 0.1667, 0.3566], ["C", 0.3333, 0.5, 0.3566], ["C", 0.5, 0.8333, 0.3566], ["C", 0.5, 0.3333, 0.3566], ["C", 0.6667, 0.6667, 0.3566], ["C", 0.8333, 0.0, 0.3566], ["C", 0.6667, 0.1667, 0.3566], ["C", 0.8333, 0.5, 0.3566], ["C", 0.0, 0.8333, 0.3566], ["C", 0.0, 0.3333, 0.3566], ["H", 0.1667, 0.6667, 0.3338], ["H", 0.3333, 0.0, 0.3338], ["H", 0.1667, 0.1667, 0.3338], ["H", 0.3333, 0.5, 0.3338], ["H", 0.5, 0.8333, 0.3338], ["H", 0.5, 0.3333, 0.3338], ["H", 0.6667, 0.6667, 0.3338], ["H", 0.8333, 0.0, 0.3338], ["H", 0.6667, 0.1667, 0.3338], ["H", 0.8333, 0.5, 0.3338], ["H", 0.0, 0.8333, 0.3338], ["H", 0.0, 0.3333, 0.3338], ["Si", 0.9967, 0.5018, 0.9982], ["Si", 0.1684, 0.8366, 0.9991], ["Si", 0.0032, 0.0065, 0.9986], ["Si", 0.169, 0.3358, 0.9989], ["Si", 0.3396, 0.6696, 0.9981], ["Si", 0.3319, 0.1673, 0.0002], ["Si", 0.5018, 0.5026, 0.0003], ["Si", 0.6708, 0.8381, 0.0011], ["Si", 0.4989, 0.003, 0.0004], ["Si", 0.667, 0.3377, 0.0002], ["Si", 0.8342, 0.6682, 0.0001], ["Si", 0.8307, 0.1695, 0.9995], ["C", 0.1687, 0.6675, 0.011], ["C", 0.3326, 0.0014, 0.0142], ["C", 0.1681, 0.1701, 0.0137], ["C", 0.3344, 0.5027, 0.013], ["C", 0.5013, 0.8364, 0.0133], ["C", 0.4992, 0.3348, 0.0131], ["C", 0.6684, 0.6692, 0.014], ["C", 0.8358, 0.0051, 0.0131], ["C", 0.6655, 0.1695, 0.0134], ["C", 0.8341, 0.5022, 0.014], ["C", 0.0012, 0.8368, 0.0123], ["C", 0.0002, 0.3363, 0.012], ["Si", 0.1671, 0.6665, 0.0527], ["Si", 0.3329, 0.0001, 0.0539], ["Si", 0.1669, 0.1672, 0.0536], ["Si", 0.3333, 0.5005, 0.0534], ["Si", 0.4997, 0.8335, 0.0536], ["Si", 0.4997, 0.3336, 0.0536], ["Si", 0.6671, 0.6669, 0.0539], ["Si", 0.8341, 0.0011, 0.0535], ["Si", 0.6665, 0.1672, 0.0537], ["Si", 0.8337, 0.5003, 0.0538], ["Si", 0.0004, 0.8342, 0.0531], ["Si", 0.0, 0.334, 0.053], ["C", 0.1667, 0.5, 0.0671], ["C", 0.3333, 0.8333, 0.0671], ["C", 0.1667, 1.0, 0.0671], ["C", 0.3333, 0.3333, 0.0671], ["C", 0.5, 0.6667, 0.0671], ["C", 0.5, 0.1667, 0.0671], ["C", 0.6667, 0.5, 0.0671], ["C", 0.8333, 0.8333, 0.0671], ["C", 0.6667, 1.0, 0.0671], ["C", 0.8333, 0.3333, 0.0671], ["C", 0.0, 0.6667, 0.0671], ["C", 0.0, 0.1667, 0.0671], ["Si", 0.1667, 0.5, 0.1075], ["Si", 0.3333, 0.8333, 0.1075], ["Si", 0.1667, 1.0, 0.1075], ["Si", 0.3333, 0.3333, 0.1075], ["Si", 0.5, 0.6667, 0.1075], ["Si", 0.5, 0.1667, 0.1075], ["Si", 0.6667, 0.5, 0.1075], ["Si", 0.8333, 0.8333, 0.1075], ["Si", 0.6667, 1.0, 0.1075], ["Si", 0.8333, 0.3333, 0.1075], ["Si", 0.0, 0.6667, 0.1075], ["Si", 0.0, 0.1667, 0.1075], ["C", 0.1667, 0.6667, 0.121], ["C", 0.3333, 0.0, 0.121], ["C", 0.1667, 0.1667, 0.121], ["C", 0.3333, 0.5, 0.121], ["C", 0.5, 0.8333, 0.121], ["C", 0.5, 0.3333, 0.121], ["C", 0.6667, 0.6667, 0.121], ["C", 0.8333, 0.0, 0.121], ["C", 0.6667, 0.1667, 0.121], ["C", 0.8333, 0.5, 0.121], ["C", 0.0, 0.8333, 0.121], ["C", 0.0, 0.3333, 0.121], ["Si", 0.1667, 0.6667, 0.1613], ["Si", 0.3333, 0.0, 0.1613], ["Si", 0.1667, 0.1667, 0.1613], ["Si", 0.3333, 0.5, 0.1613], ["Si", 0.5, 0.8333, 0.1613], ["Si", 0.5, 0.3333, 0.1613], ["Si", 0.6667, 0.6667, 0.1613], ["Si", 0.8333, 0.0, 0.1613], ["Si", 0.6667, 0.1667, 0.1613], ["Si", 0.8333, 0.5, 0.1613], ["Si", 0.0, 0.8333, 0.1613], ["Si", 0.0, 0.3333, 0.1613], ["C", 1.0, 0.5, 0.1746], ["C", 0.1667, 0.8333, 0.1746], ["C", 0.0, 0.0, 0.1746], ["C", 0.1667, 0.3333, 0.1746], ["C", 0.3333, 0.6667, 0.1746], ["C", 0.3333, 0.1667, 0.1746], ["C", 0.5, 0.5, 0.1746], ["C", 0.6667, 0.8333, 0.1746], ["C", 0.5, 1.0, 0.1746], ["C", 0.6667, 0.3333, 0.1746], ["C", 0.8333, 0.6667, 0.1746], ["C", 0.8333, 0.1667, 0.1746], ["Si", 1.0, 0.5, 0.2151], ["Si", 0.1667, 0.8333, 0.2151], ["Si", 0.0, 0.0, 0.2151], ["Si", 0.1667, 0.3333, 0.2151], ["Si", 0.3333, 0.6667, 0.2151], ["Si", 0.3333, 0.1667, 0.2151], ["Si", 0.5, 0.5, 0.2151], ["Si", 0.6667, 0.8333, 0.2151], ["Si", 0.5, 1.0, 0.2151], ["Si", 0.6667, 0.3333, 0.2151], ["Si", 0.8333, 0.6667, 0.2151], ["Si", 0.8333, 0.1667, 0.2151], ["C", 0.1667, 0.6667, 0.2285], ["C", 0.3333, 0.0, 0.2285], ["C", 0.1667, 0.1667, 0.2285], ["C", 0.3333, 0.5, 0.2285], ["C", 0.5, 0.8333, 0.2285], ["C", 0.5, 0.3333, 0.2285], ["C", 0.6667, 0.6667, 0.2285], ["C", 0.8333, 0.0, 0.2285], ["C", 0.6667, 0.1667, 0.2285], ["C", 0.8333, 0.5, 0.2285], ["C", 0.0, 0.8333, 0.2285], ["C", 0.0, 0.3333, 0.2285], ["H", 0.1667, 0.6667, 0.2514], ["H", 0.3333, 0.0, 0.2514], ["H", 0.1667, 0.1667, 0.2514], ["H", 0.3333, 0.5, 0.2514], ["H", 0.5, 0.8333, 0.2514], ["H", 0.5, 0.3333, 0.2514], ["H", 0.6667, 0.6667, 0.2514], ["H", 0.8333, 0.0, 0.2514], ["H", 0.6667, 0.1667, 0.2514], ["H", 0.8333, 0.5, 0.2514], ["H", 0.0, 0.8333, 0.2514], ["H", 0.0, 0.3333, 0.2514], ["Ge", 0.7751, 0.6011, 0.8431], ["O", 0.8394, 0.5757, 0.7611], ["O", 0.3011, 0.6429, 0.8187], ["Ge", 0.9969, 0.0662, 0.6914], ["Ge", 0.7485, 0.9219, 0.7856], ["Al", 0.4379, 0.8305, 0.8223], ["O", 0.67, 0.8329, 0.9662], ["O", 0.8203, 0.318, 0.7713], ["O", 0.3469, 0.1586, 0.7695], ["O", 0.5438, 0.4564, 0.764], ["Ge", 0.9292, 0.2531, 0.7843], ["O", 0.7683, 0.4541, 0.8588], ["O", 0.1598, 0.0332, 0.813], ["O", 0.9422, 0.7925, 0.7205], ["O", 0.6452, 0.0323, 0.9137], ["O", 0.1844, 0.8499, 0.9642], ["O", 0.5129, 0.3211, 0.9004], ["Ge", 0.303, 0.2258, 0.7054], ["O", 0.8117, 0.7581, 0.6677], ["O", 0.1739, 0.154, 0.9097], ["Al", 0.4856, 0.824, 0.6407], ["Ge", 0.2746, 0.5017, 0.797], ["O", 0.6436, 0.8126, 0.6189], ["Al", 0.9984, 0.8715, 0.8051], ["O", 0.6717, 0.3517, 0.9653], ["O", 0.8589, 0.3497, 0.6654], ["Al", 0.9877, 0.0647, 0.8931], ["Al", 0.6888, 0.3788, 0.8919], ["O", 0.3398, 0.8023, 0.6676], ["O", 0.3858, 0.4119, 0.7138], ["Al", 0.1363, 0.1457, 0.6418], ["O", 0.6206, 0.6506, 0.7169], ["O", 0.8234, 0.9604, 0.7049], ["Al", 0.3448, 0.1708, 0.898], ["O", 0.5256, 0.9883, 0.6212], ["Al", 0.7072, 0.232, 0.6443], ["O", 0.8324, 0.6558, 0.9652], ["O", 0.6481, 0.5648, 0.8143], ["O", 0.5748, 0.1382, 0.6698], ["O", 0.3345, 0.1496, 0.8587], ["O", 0.3078, 0.3459, 0.8116], ["Ge", 0.7093, 0.6014, 0.7796], ["Ge", 0.7574, 0.716, 0.9034], ["O", 0.3253, 0.4628, 0.6566], ["O", 0.9583, 0.176, 0.9183], ["O", 0.8753, 0.9415, 0.8134], ["O", 0.2089, 0.7729, 0.7266], ["Al", 0.4617, 0.5563, 0.7392], ["O", 0.0699, 0.9837, 0.6682], ["O", 0.382, 0.9682, 0.8144], ["O", 0.782, 0.5614, 0.9135], ["O", 0.7976, 0.3398, 0.9174], ["O", 0.3051, 0.2224, 0.6675], ["Al", 0.1021, 0.1792, 0.9429], ["Al", 0.2686, 0.995, 0.7887], ["O", 0.5741, 0.5011, 0.667], ["Al", 0.9725, 0.516, 0.6825], ["O", 0.1266, 0.1524, 0.7183], ["O", 0.0988, 0.8488, 0.7743], ["O", 0.1097, 0.3909, 0.779], ["Al", 0.168, 0.6708, 0.6444], ["Ge", 0.5394, 0.1281, 0.7054], ["O", 0.1247, 0.5143, 0.668], ["O", 0.8291, 0.6936, 0.6201], ["O", 0.8582, 0.0824, 0.7663], ["Al", 0.0419, 0.7384, 0.7404], ["O", 0.0228, 0.1952, 0.665], ["Ge", 0.528, 0.6763, 0.9504], ["O", 0.3285, 0.6925, 0.62], ["Al", 0.6677, 0.6776, 0.6416], ["Al", 0.8994, 0.0805, 0.8384], ["O", 0.0127, 0.0258, 0.9645], ["Al", 0.9839, 0.8085, 0.6475], ["Ge", 0.7919, 0.7798, 0.7046], ["O", 0.9306, 0.7114, 0.8229], ["O", 0.34, 0.0177, 0.9132], ["Ge", 0.4394, 0.3132, 0.7901], ["O", 0.9755, 0.5013, 0.963], ["O", 0.9006, 0.2188, 0.82], ["O", 0.8164, 0.1694, 0.9651], ["O", 0.3806, 0.6422, 0.7121], ["O", 0.3271, 0.1539, 0.965], ["O", 0.1724, 0.3311, 0.9643], ["O", 0.3974, 0.5865, 0.7701], ["Ge", 0.6269, 0.0126, 0.8764], ["O", 0.755, 0.7768, 0.7682], ["O", 0.5882, 0.6894, 0.9155], ["Ge", 0.3513, 0.7946, 0.7057], ["O", 0.7212, 0.6908, 0.8666], ["O", 0.4882, 0.0074, 0.9654], ["O", 0.1399, 0.8112, 0.6216], ["O", 0.6608, 0.295, 0.7228], ["O", 0.0213, 0.9973, 0.6186], ["O", 0.5287, 0.518, 0.617], ["Ge", 0.3357, 0.0034, 0.9494], ["Ge", 0.4247, 0.3779, 0.6443], ["O", 0.0631, 0.1348, 0.8567], ["O", 0.3681, 0.6739, 0.9628], ["O", 0.0346, 0.5048, 0.6195], ["O", 0.3261, 0.2194, 0.619], ["O", 0.5871, 0.8887, 0.7987], ["O", 0.6467, 0.3188, 0.6204], ["O", 0.5528, 0.7341, 0.6643], ["O", 0.6074, 0.1575, 0.8635], ["O", 0.13, 0.3006, 0.6198], ["O", 0.0205, 0.6802, 0.6651], ["Al", 0.2187, 0.1788, 0.837], ["O", 0.3743, 0.1176, 0.7141], ["Ge", 0.4484, 0.5689, 0.6837], ["Ge", 0.7993, 0.1807, 0.9288], ["Ge", 0.8197, 0.4988, 0.9477], ["O", 0.8001, 0.0296, 0.8694], ["O", 0.5338, 0.2744, 0.8145], ["O", 0.4953, 0.8666, 0.8578], ["Ge", 0.8103, 0.4116, 0.7424], ["Al", 0.4719, 0.1318, 0.8391], ["O", 0.5082, 0.9568, 0.7173], ["Al", 0.0175, 0.3505, 0.6455], ["O", 0.5097, 0.5162, 0.9653], ["O", 0.9548, 0.5271, 0.7204], ["O", 0.9092, 0.8853, 0.9048], ["O", 0.8341, 0.2014, 0.6216]]}, "structure_after_r2scan": {"lattice_angstrom": [[9.228, 5.328, 0.0], [-9.228, 5.328, 0.0], [0.0, 0.0, 46.832]], "sites_fractional": [["Si", 0.0031, 0.4993, 0.585], ["Si", 0.1608, 0.8293, 0.5866], ["Si", 0.0008, 0.9973, 0.5842], ["Si", 0.1579, 0.3259, 0.585], ["Si", 0.3301, 0.6675, 0.5846], ["Si", 0.3325, 0.1739, 0.5843], ["Si", 0.5024, 0.5018, 0.5829], ["Si", 0.6631, 0.8304, 0.5847], ["Si", 0.5034, 0.9969, 0.5869], ["Si", 0.6624, 0.3297, 0.5861], ["Si", 0.8323, 0.6688, 0.5853], ["Si", 0.8318, 0.1699, 0.5861], ["C", 0.1655, 0.6677, 0.5713], ["C", 0.3329, 0.0009, 0.5752], ["C", 0.1644, 0.1652, 0.5705], ["C", 0.3296, 0.4974, 0.5732], ["C", 0.498, 0.8313, 0.5712], ["C", 0.5005, 0.3342, 0.571], ["C", 0.6674, 0.6677, 0.5707], ["C", 0.8321, 0.0006, 0.5733], ["C", 0.6645, 0.165, 0.5721], ["C", 0.8323, 0.4992, 0.5737], ["C", 0.9987, 0.831, 0.5712], ["C", 0.9972, 0.3318, 0.571], ["Si", 0.1663, 0.6671, 0.5314], ["Si", 0.3332, 0.9999, 0.5325], ["Si", 0.1661, 0.1664, 0.5309], ["Si", 0.3321, 0.4993, 0.5317], ["Si", 0.4997, 0.8332, 0.5313], ["Si", 0.5003, 0.3331, 0.531], ["Si", 0.6672, 0.6671, 0.5309], ["Si", 0.8329, 0.0004, 0.532], ["Si", 0.6663, 0.1661, 0.5318], ["Si", 0.8332, 0.4997, 0.5322], ["Si", 0.9999, 0.8325, 0.5313], ["Si", 0.9992, 0.3327, 0.5312], ["C", 0.1667, 0.5, 0.5181], ["C", 0.3333, 0.8333, 0.5181], ["C", 0.1667, 1.0, 0.5181], ["C", 0.3333, 0.3333, 0.5181], ["C", 0.5, 0.6667, 0.5181], ["C", 0.5, 0.1667, 0.5181], ["C", 0.6667, 0.5, 0.5181], ["C", 0.8333, 0.8333, 0.5181], ["C", 0.6667, 1.0, 0.5181], ["C", 0.8333, 0.3333, 0.5181], ["C", 0.0, 0.6667, 0.5181], ["C", 0.0, 0.1667, 0.5181], ["Si", 0.1667, 0.5, 0.4776], ["Si", 0.3333, 0.8333, 0.4776], ["Si", 0.1667, 1.0, 0.4776], ["Si", 0.3333, 0.3333, 0.4776], ["Si", 0.5, 0.6667, 0.4776], ["Si", 0.5, 0.1667, 0.4776], ["Si", 0.6667, 0.5, 0.4776], ["Si", 0.8333, 0.8333, 0.4776], ["Si", 0.6667, 1.0, 0.4776], ["Si", 0.8333, 0.3333, 0.4776], ["Si", 0.0, 0.6667, 0.4776], ["Si", 0.0, 0.1667, 0.4776], ["C", 0.1667, 0.6667, 0.4642], ["C", 0.3333, 0.0, 0.4642], ["C", 0.1667, 0.1667, 0.4642], ["C", 0.3333, 0.5, 0.4642], ["C", 0.5, 0.8333, 0.4642], ["C", 0.5, 0.3333, 0.4642], ["C", 0.6667, 0.6667, 0.4642], ["C", 0.8333, 0.0, 0.4642], ["C", 0.6667, 0.1667, 0.4642], ["C", 0.8333, 0.5, 0.4642], ["C", 0.0, 0.8333, 0.4642], ["C", 0.0, 0.3333, 0.4642], ["Si", 0.1667, 0.6667, 0.4239], ["Si", 0.3333, 0.0, 0.4239], ["Si", 0.1667, 0.1667, 0.4239], ["Si", 0.3333, 0.5, 0.4239], ["Si", 0.5, 0.8333, 0.4239], ["Si", 0.5, 0.3333, 0.4239], ["Si", 0.6667, 0.6667, 0.4239], ["Si", 0.8333, 0.0, 0.4239], ["Si", 0.6667, 0.1667, 0.4239], ["Si", 0.8333, 0.5, 0.4239], ["Si", 0.0, 0.8333, 0.4239], ["Si", 0.0, 0.3333, 0.4239], ["C", 1.0, 0.5, 0.4105], ["C", 0.1667, 0.8333, 0.4105], ["C", 0.0, 0.0, 0.4105], ["C", 0.1667, 0.3333, 0.4105], ["C", 0.3333, 0.6667, 0.4105], ["C", 0.3333, 0.1667, 0.4105], ["C", 0.5, 0.5, 0.4105], ["C", 0.6667, 0.8333, 0.4105], ["C", 0.5, 1.0, 0.4105], ["C", 0.6667, 0.3333, 0.4105], ["C", 0.8333, 0.6667, 0.4105], ["C", 0.8333, 0.1667, 0.4105], ["Si", 1.0, 0.5, 0.3701], ["Si", 0.1667, 0.8333, 0.3701], ["Si", 0.0, 0.0, 0.3701], ["Si", 0.1667, 0.3333, 0.3701], ["Si", 0.3333, 0.6667, 0.3701], ["Si", 0.3333, 0.1667, 0.3701], ["Si", 0.5, 0.5, 0.3701], ["Si", 0.6667, 0.8333, 0.3701], ["Si", 0.5, 1.0, 0.3701], ["Si", 0.6667, 0.3333, 0.3701], ["Si", 0.8333, 0.6667, 0.3701], ["Si", 0.8333, 0.1667, 0.3701], ["C", 0.1667, 0.6667, 0.3566], ["C", 0.3333, 0.0, 0.3566], ["C", 0.1667, 0.1667, 0.3566], ["C", 0.3333, 0.5, 0.3566], ["C", 0.5, 0.8333, 0.3566], ["C", 0.5, 0.3333, 0.3566], ["C", 0.6667, 0.6667, 0.3566], ["C", 0.8333, 0.0, 0.3566], ["C", 0.6667, 0.1667, 0.3566], ["C", 0.8333, 0.5, 0.3566], ["C", 0.0, 0.8333, 0.3566], ["C", 0.0, 0.3333, 0.3566], ["H", 0.1667, 0.6667, 0.3338], ["H", 0.3333, 0.0, 0.3338], ["H", 0.1667, 0.1667, 0.3338], ["H", 0.3333, 0.5, 0.3338], ["H", 0.5, 0.8333, 0.3338], ["H", 0.5, 0.3333, 0.3338], ["H", 0.6667, 0.6667, 0.3338], ["H", 0.8333, 0.0, 0.3338], ["H", 0.6667, 0.1667, 0.3338], ["H", 0.8333, 0.5, 0.3338], ["H", 0.0, 0.8333, 0.3338], ["H", 0.0, 0.3333, 0.3338], ["Si", 0.9977, 0.4999, 0.9988], ["Si", 0.1677, 0.8333, 0.9999], ["Si", 0.0028, 0.0029, 0.9992], ["Si", 0.1681, 0.3318, 0.9985], ["Si", 0.3399, 0.6672, 0.9983], ["Si", 0.3312, 0.1643, 0.0004], ["Si", 0.5011, 0.4997, 0.0008], ["Si", 0.6705, 0.836, 0.0015], ["Si", 0.4996, 0.0009, 0.0008], ["Si", 0.6667, 0.3345, 0.0007], ["Si", 0.8335, 0.6686, 0.0012], ["Si", 0.8305, 0.1653, 0.9998], ["C", 0.1689, 0.6651, 0.0113], ["C", 0.3327, 0.9993, 0.0142], ["C", 0.168, 0.1677, 0.0137], ["C", 0.3333, 0.4994, 0.0129], ["C", 0.5014, 0.8346, 0.0134], ["C", 0.4989, 0.332, 0.013], ["C", 0.6673, 0.6672, 0.0143], ["C", 0.8358, 0.0022, 0.0134], ["C", 0.6662, 0.1676, 0.0135], ["C", 0.834, 0.501, 0.014], ["C", 0.0013, 0.8346, 0.0129], ["C", 0.0001, 0.3337, 0.0117], ["Si", 0.1673, 0.6659, 0.0529], ["Si", 0.3329, 0.9998, 0.054], ["Si", 0.1669, 0.1669, 0.0536], ["Si", 0.3329, 0.4997, 0.0533], ["Si", 0.4998, 0.8332, 0.0537], ["Si", 0.4994, 0.3329, 0.0537], ["Si", 0.6668, 0.6667, 0.0541], ["Si", 0.834, 0.0005, 0.0536], ["Si", 0.6666, 0.1668, 0.0538], ["Si", 0.8336, 0.5, 0.0539], ["Si", 0.0004, 0.8339, 0.0535], ["Si", 0.0001, 0.3335, 0.0529], ["C", 0.1667, 0.5, 0.0671], ["C", 0.3333, 0.8333, 0.0671], ["C", 0.1667, 1.0, 0.0671], ["C", 0.3333, 0.3333, 0.0671], ["C", 0.5, 0.6667, 0.0671], ["C", 0.5, 0.1667, 0.0671], ["C", 0.6667, 0.5, 0.0671], ["C", 0.8333, 0.8333, 0.0671], ["C", 0.6667, 1.0, 0.0671], ["C", 0.8333, 0.3333, 0.0671], ["C", 0.0, 0.6667, 0.0671], ["C", 0.0, 0.1667, 0.0671], ["Si", 0.1667, 0.5, 0.1075], ["Si", 0.3333, 0.8333, 0.1075], ["Si", 0.1667, 1.0, 0.1075], ["Si", 0.3333, 0.3333, 0.1075], ["Si", 0.5, 0.6667, 0.1075], ["Si", 0.5, 0.1667, 0.1075], ["Si", 0.6667, 0.5, 0.1075], ["Si", 0.8333, 0.8333, 0.1075], ["Si", 0.6667, 1.0, 0.1075], ["Si", 0.8333, 0.3333, 0.1075], ["Si", 0.0, 0.6667, 0.1075], ["Si", 0.0, 0.1667, 0.1075], ["C", 0.1667, 0.6667, 0.121], ["C", 0.3333, 0.0, 0.121], ["C", 0.1667, 0.1667, 0.121], ["C", 0.3333, 0.5, 0.121], ["C", 0.5, 0.8333, 0.121], ["C", 0.5, 0.3333, 0.121], ["C", 0.6667, 0.6667, 0.121], ["C", 0.8333, 0.0, 0.121], ["C", 0.6667, 0.1667, 0.121], ["C", 0.8333, 0.5, 0.121], ["C", 0.0, 0.8333, 0.121], ["C", 0.0, 0.3333, 0.121], ["Si", 0.1667, 0.6667, 0.1613], ["Si", 0.3333, 0.0, 0.1613], ["Si", 0.1667, 0.1667, 0.1613], ["Si", 0.3333, 0.5, 0.1613], ["Si", 0.5, 0.8333, 0.1613], ["Si", 0.5, 0.3333, 0.1613], ["Si", 0.6667, 0.6667, 0.1613], ["Si", 0.8333, 0.0, 0.1613], ["Si", 0.6667, 0.1667, 0.1613], ["Si", 0.8333, 0.5, 0.1613], ["Si", 0.0, 0.8333, 0.1613], ["Si", 0.0, 0.3333, 0.1613], ["C", 1.0, 0.5, 0.1746], ["C", 0.1667, 0.8333, 0.1746], ["C", 0.0, 0.0, 0.1746], ["C", 0.1667, 0.3333, 0.1746], ["C", 0.3333, 0.6667, 0.1746], ["C", 0.3333, 0.1667, 0.1746], ["C", 0.5, 0.5, 0.1746], ["C", 0.6667, 0.8333, 0.1746], ["C", 0.5, 1.0, 0.1746], ["C", 0.6667, 0.3333, 0.1746], ["C", 0.8333, 0.6667, 0.1746], ["C", 0.8333, 0.1667, 0.1746], ["Si", 1.0, 0.5, 0.2151], ["Si", 0.1667, 0.8333, 0.2151], ["Si", 0.0, 0.0, 0.2151], ["Si", 0.1667, 0.3333, 0.2151], ["Si", 0.3333, 0.6667, 0.2151], ["Si", 0.3333, 0.1667, 0.2151], ["Si", 0.5, 0.5, 0.2151], ["Si", 0.6667, 0.8333, 0.2151], ["Si", 0.5, 1.0, 0.2151], ["Si", 0.6667, 0.3333, 0.2151], ["Si", 0.8333, 0.6667, 0.2151], ["Si", 0.8333, 0.1667, 0.2151], ["C", 0.1667, 0.6667, 0.2285], ["C", 0.3333, 0.0, 0.2285], ["C", 0.1667, 0.1667, 0.2285], ["C", 0.3333, 0.5, 0.2285], ["C", 0.5, 0.8333, 0.2285], ["C", 0.5, 0.3333, 0.2285], ["C", 0.6667, 0.6667, 0.2285], ["C", 0.8333, 0.0, 0.2285], ["C", 0.6667, 0.1667, 0.2285], ["C", 0.8333, 0.5, 0.2285], ["C", 0.0, 0.8333, 0.2285], ["C", 0.0, 0.3333, 0.2285], ["H", 0.1667, 0.6667, 0.2514], ["H", 0.3333, 0.0, 0.2514], ["H", 0.1667, 0.1667, 0.2514], ["H", 0.3333, 0.5, 0.2514], ["H", 0.5, 0.8333, 0.2514], ["H", 0.5, 0.3333, 0.2514], ["H", 0.6667, 0.6667, 0.2514], ["H", 0.8333, 0.0, 0.2514], ["H", 0.6667, 0.1667, 0.2514], ["H", 0.8333, 0.5, 0.2514], ["H", 0.0, 0.8333, 0.2514], ["H", 0.0, 0.3333, 0.2514], ["Ge", 0.742, 0.5476, 0.8454], ["O", 0.8379, 0.5197, 0.7648], ["O", 0.3004, 0.5853, 0.8196], ["Ge", 0.9925, 0.0496, 0.6906], ["Ge", 0.7407, 0.8712, 0.7886], ["Al", 0.4296, 0.7739, 0.824], ["O", 0.6706, 0.8286, 0.9664], ["O", 0.8271, 0.2548, 0.7617], ["O", 0.3376, 0.1025, 0.7732], ["O", 0.5548, 0.4089, 0.7669], ["Ge", 0.9203, 0.1984, 0.7831], ["O", 0.7629, 0.4176, 0.8615], ["O", 0.1359, 0.967, 0.8147], ["O", 0.9359, 0.7637, 0.7232], ["O", 0.6381, 0.9838, 0.9156], ["O", 0.1826, 0.8425, 0.9649], ["O", 0.5065, 0.2984, 0.8984], ["Ge", 0.2992, 0.2044, 0.7046], ["O", 0.8085, 0.7414, 0.669], ["O", 0.1724, 0.1343, 0.9094], ["Al", 0.4853, 0.8162, 0.6403], ["Ge", 0.2738, 0.4455, 0.7973], ["O", 0.6423, 0.8067, 0.6195], ["Al", 0.9697, 0.8182, 0.8019], ["O", 0.6739, 0.3497, 0.9654], ["O", 0.854, 0.3362, 0.6652], ["Al", 0.9845, 0.0397, 0.8936], ["Al", 0.6845, 0.3498, 0.8952], ["O", 0.3376, 0.7934, 0.6667], ["O", 0.391, 0.3895, 0.7142], ["Al", 0.1367, 0.1392, 0.6412], ["O", 0.6265, 0.6383, 0.7219], ["O", 0.8244, 0.9402, 0.7062], ["Al", 0.3399, 0.1456, 0.8972], ["O", 0.5284, 0.9842, 0.6213], ["Al", 0.7018, 0.2186, 0.6435], ["O", 0.8306, 0.6595, 0.9659], ["O", 0.6095, 0.4977, 0.8174], ["O", 0.5713, 0.1237, 0.6694], ["O", 0.3249, 0.1041, 0.8582], ["O", 0.303, 0.2894, 0.8118], ["Ge", 0.7236, 0.5513, 0.7871], ["Ge", 0.7575, 0.6948, 0.9045], ["O", 0.3188, 0.4412, 0.6574], ["O", 0.9531, 0.1475, 0.919], ["O", 0.8633, 0.8993, 0.8177], ["O", 0.2113, 0.7561, 0.726], ["Al", 0.4872, 0.504, 0.7424], ["O", 0.0679, 0.9694, 0.6679], ["O", 0.3675, 0.909, 0.8168], ["O", 0.7799, 0.5384, 0.9151], ["O", 0.7846, 0.294, 0.9157], ["O", 0.3076, 0.2048, 0.6671], ["Al", 0.1048, 0.166, 0.9431], ["Al", 0.2525, 0.9352, 0.7909], ["O", 0.5711, 0.4917, 0.6683], ["Al", 0.9711, 0.5025, 0.6816], ["O", 0.1237, 0.1362, 0.7176], ["O", 0.0872, 0.7946, 0.7749], ["O", 0.1026, 0.3328, 0.7823], ["Al", 0.1666, 0.6606, 0.6436], ["Ge", 0.5338, 0.1079, 0.7048], ["O", 0.1224, 0.5014, 0.667], ["O", 0.8279, 0.6893, 0.6205], ["O", 0.8581, 0.0228, 0.7681], ["Al", 0.0417, 0.7052, 0.7392], ["O", 0.0194, 0.1817, 0.6649], ["Ge", 0.5292, 0.6721, 0.9509], ["O", 0.3276, 0.686, 0.6198], ["Al", 0.6652, 0.6694, 0.6423], ["Al", 0.8898, 0.0478, 0.8396], ["O", 0.0122, 0.0155, 0.965], ["Al", 0.9825, 0.7957, 0.6473], ["Ge", 0.7923, 0.7589, 0.7061], ["O", 0.8772, 0.6404, 0.8173], ["O", 0.3386, 0.9989, 0.914], ["Ge", 0.442, 0.262, 0.7918], ["O", 0.9776, 0.503, 0.9633], ["O", 0.8632, 0.1626, 0.8181], ["O", 0.8141, 0.1576, 0.9653], ["O", 0.3714, 0.6239, 0.711], ["O", 0.324, 0.1467, 0.9648], ["O", 0.17, 0.3205, 0.9639], ["O", 0.3906, 0.5231, 0.7694], ["Ge", 0.6181, 0.9617, 0.8784], ["O", 0.7809, 0.7345, 0.7759], ["O", 0.5913, 0.676, 0.916], ["Ge", 0.3511, 0.7772, 0.7045], ["O", 0.7195, 0.663, 0.8676], ["O", 0.4893, 0.0054, 0.9658], ["O", 0.1358, 0.8021, 0.6217], ["O", 0.6549, 0.2764, 0.7219], ["O", 0.0212, 0.9928, 0.6185], ["O", 0.5279, 0.5111, 0.618], ["Ge", 0.3337, 0.9947, 0.9503], ["Ge", 0.427, 0.3664, 0.6447], ["O", 0.0581, 0.1068, 0.8563], ["O", 0.3695, 0.6707, 0.9628], ["O", 0.0326, 0.4985, 0.6193], ["O", 0.3232, 0.2144, 0.6188], ["O", 0.5716, 0.8271, 0.7984], ["O", 0.6428, 0.3111, 0.6208], ["O", 0.5465, 0.7194, 0.6645], ["O", 0.5907, 0.0978, 0.8644], ["O", 0.1259, 0.2929, 0.6196], ["O", 0.0194, 0.6685, 0.6654], ["Al", 0.2033, 0.1229, 0.8364], ["O", 0.3708, 0.0988, 0.7151], ["Ge", 0.4377, 0.5537, 0.6842], ["Ge", 0.7895, 0.1446, 0.9291], ["Ge", 0.8221, 0.5041, 0.9508], ["O", 0.7994, 0.9983, 0.8715], ["O", 0.5382, 0.2197, 0.8152], ["O", 0.4974, 0.8105, 0.8589], ["Ge", 0.8113, 0.378, 0.7408], ["Al", 0.4612, 0.0778, 0.8401], ["O", 0.5073, 0.9396, 0.7166], ["Al", 0.0114, 0.3382, 0.6442], ["O", 0.5107, 0.5121, 0.9657], ["O", 0.955, 0.509, 0.72], ["O", 0.9148, 0.8588, 0.9048], ["O", 0.834, 0.196, 0.6213]]}, "definitions": "The barrier for holes is the channel's valence edge less the insulator's, and that for electrons is the insulator's conduction edge less the channel's. By our own rule, the glass's valence edge passes over one filled level for every 20 anions, which in oxides usually puts it 0.2 to 0.7 eV under the highest, and with nitrogen can put it further. Its conduction edge passes over up to as many empty levels that are spread over fewer than ten atoms.", "run_times": ["r²SCAN and HSE06 on the channel's crystal (8 atoms): 8 s on 16 vCPUs (Intel Xeon).", "melt, quench and vibrations of the glass with PET-MAD, 6 runs (121 atoms): 3,716 to 3,879 s each on 4 vCPUs (AMD EPYC).", "r²SCAN relaxation of the glass in the DFT code, 6 runs (121 atoms): 170 to 587 s each on 16 vCPUs (AMD EPYC, Intel Xeon).", "levels of the glass in the DFT code, once with HSE06 and twice with dielectric-dependent PBE0, 6 runs (121 atoms): 421 to 585 s each on 16 vCPUs (AMD EPYC, Intel Xeon).", "melt and quench of the insulator on the channel with PET-MAD, 10 runs (290 atoms): 1,272 to 2,353 s each on 16 vCPUs (AMD EPYC).", "r²SCAN relaxation of the stack in the DFT code, 10 runs (386 atoms): 254 to 558 s each on 16 vCPUs (AMD EPYC, Intel Xeon)."]}